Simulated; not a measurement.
{"formula": "NbVW", "space_group": "Imma", "property": "electric field gradients and quadrupole couplings", "method": {"name": "r²SCAN", "program": "dft", "known_error": "In our tests on 74 crystals, 83 quadrupole couplings of various elements lay typically 10% from the measured ones, and within 25% four times in five, though small ones can be far off."}, "notes": ["The gradients are for atoms at rest. Vzz is the tensor's principal value of largest size. A coupling is the size of eQVzz/h, for the isotope's tabulated quadrupole moment Q (Stone, IAEA, INDC(NDS)-0833, 2021).", "Spin–orbit coupling is left out, which can move the gradients at and beside W. In our tests it moved some heavy elements' by next to nothing, and Bi's in Bi₂Se₃ by over half.", "We haven't compared a gradient at W with measurement, so the known error doesn't cover it."], "caution": "Some of these results are doubtful; see the notes after them.", "structure": {"cell": {"a": 5.127, "b": 5.215, "c": 7.292}, "sites": [["Nb", "4e", 0, 0.25, 0.625], ["V", "4c", 0.25, 0.25, 0.25], ["W", "4a", 0, 0, 0]], "relaxed_in": "r²SCAN", "starting_structure": "a guess, made by putting other elements into another crystal's structure, and relaxing or resizing it with learned potentials"}, "values": {"sites": {"Nb": {"Vzz_1e21_V_per_m2": -0.81, "asymmetry": 0.88, "Vzz_axis": "along a", "isotope": "93Nb", "quadrupole_coupling_size_MHz": 6.28, "highest_NQR_line_MHz": 0.978}, "V": {"Vzz_1e21_V_per_m2": -2.31, "asymmetry": 0.32, "isotope": "51V", "quadrupole_coupling_size_MHz": 2.91, "highest_NQR_line_MHz": 0.617}, "W": {"Vzz_1e21_V_per_m2": 5.74, "asymmetry": 0.87}}}, "ground_state": {"method": "r²SCAN", "program": "dft", "energy_above_hull_meV_per_atom": 13, "magnetic_order": "none"}, "notes_on_the_results": {"notes": ["By Löwdin's projections, Nb's d orbitals hold 4.22 electrons, and dxy + dx²−y² − (dxz + dyz)/2 − dz² is +0.01, with z along the axis of Vzz. These counts move charge from anions to cations, so they compare only between sites with like neighbours, and to about 0.03 electron. A positive imbalance makes Vzz more positive, but uneven p orbitals, which aren't counted, often outweigh it.", "At V and W, a coarser mesh of k-points may change the gradient by up to a quarter, or by 0.04 × 10²¹ V/m² where it is small.", "Where the asymmetry is near 1, Vzz's sign and axis say little."]}, "run_times": {"this_property": ["r²SCAN single point with electric field gradients (6 atoms, 16×16×16 k-mesh): 14 s on 16 vCPUs (AMD EPYC).", "r²SCAN single point with electric field gradients (6 atoms, 2,000 k-points): 29 s on 4 vCPUs (Intel Xeon).", "r²SCAN single point (6 atoms, 10×10×10 k-mesh): 20 s on 4 vCPUs (AMD EPYC).", "Together these used 7.0 vCPU-minutes."]}}